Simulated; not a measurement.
{"formula": "HfV2", "space_group": "Fd-3m", "property": "sound speeds, the Debye temperature, and rough estimates of the thermal conductivity", "method": {"name": "Christoffel's equation for sound, starting from the crystal as relaxed in PBEsol", "program": "dft", "run_in": "PBEsol", "by_quantity": ["Debye temperature, longitudinal speed of sound, transverse speed of sound: PBEsol, from the elastic constants"], "in_general": "The elastic constants, from strained cells in the ground state's own method, give the speeds and the Debye temperature. Cahill's model gives the conductivity of a glass, and Slack's formula a rough one for the crystal, with no scattering calculated and the anharmonicity guessed from Poisson's ratio. In our test on 51 measured crystals, with r²SCAN's elastic constants, Slack's was typically off by a factor of 2.6, either way. The ground state's own program gives the stresses. Our own scripts fit the elastic constants to them, and apply the published formulas."}, "structure": {"origin_choice": 2, "cell": {"a": 7.218}, "sites": [["Hf", "8a", 0.125, 0.125, 0.125], ["V", "16d", 0.5, 0.5, 0.5]], "relaxed_in": "PBEsol", "starting_structure": "a measured one from the Crystallography Open Database"}, "values": {"longitudinal_sound_speed_of_a_polycrystal_in_km/s": 4.02, "shear_sound_speed_of_a_polycrystal_in_km/s": 0.57, "Debye_mean_of_the_sound_speeds_in_km/s": 0.65, "highest_sound_speed_in_any_direction_in_km/s": 4.05, "lowest_sound_speed_in_any_direction_in_km/s": 0.48, "acoustic_impedance_of_a_polycrystal_in_MRayl": 39.8, "Debye_temperature_from_the_elastic_constants_in_K": 77, "least_lattice_thermal_conductivity_at_300_K_by_Cahill's_model_in_W/(m_K)": 0.42, "lattice_thermal_conductivity_at_300_K_by_Slack's_formula_in_W/(m_K)": null}, "notes_on_the_results": {"notes": ["Sound, from the elastic constants by the DFT code's PBEsol: in a polycrystal 4.02 km/s lengthwise and 0.57 in shear, from a bulk modulus of 156 GPa, a shear modulus of 3.2 GPa and a density of 9.91 g/cm³. Its acoustic impedance is 39.8 MRayl.", "The three waves' speeds in km/s are 4.05, 0.48 and 0.48 along a. Over all directions they range from 0.48 to 4.05.", "Debye temperature: 77 K, from a mean speed of 0.65 km/s, which is over the single crystal's directions and weights the slowest waves most.", "Cahill's model gives 0.42 W/(m K) at 300 K for the conductivity that its lattice would have as a glass, which is roughly the least that it could have.", "In PBEsol it is a metal, whose electrons carry and scatter heat, so Slack's estimate is left out."]}, "run_times": {"this_calculation": ["PBEsol relaxation in a fixed cell for the elastic constants, 2 runs (6 atoms, 13×13×13 k-mesh, 3 steps): 49 to 99 s each on 16 vCPUs (Intel Xeon)."]}}